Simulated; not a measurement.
{"material": "amorphous SiO₂", "defect": "interstitial Zn", "method": "These results are calculated by density functional theory, in the hybrid HSE06 unless a key names another functional. The film is modelled by 6 periodic cells, with no surface, which were chosen from 12 for a low energy, a wide gap and few dangling bonds. First the learned potential PET-MAD-S 1.6 quenched them from the melt at about 80 K/ps, with springs to keep hot anions from pairing. r²SCAN then aged each by keeping whichever of over 100 local disturbances lowered it, and r²SCAN+rVV10 relaxed it to zero stress. Plain r²SCAN then relaxed its atoms once more. Each site is a random hollow of a cell. The film only relaxes about the defect, and isn't melted or annealed with it, so an impurity that was there during growth may be bonded otherwise. The search can move the defect by a bond or more, and to another place at each charge. Our plane-wave PAW DFT code relaxed each charge at fixed volume and spin, first in r²SCAN (500 eV) from distorted starts and from the neighbouring charges' structures, and then in HSE06 (450 eV) from the best of those, at the k-point (¼, ¼, ¼), with Γ too for the band edges. Spin–orbit coupling and zero-point motion are left out. Charged cells have Kumagai and Oba's correction, and vertical levels that of Gake et al., both in our own code, with the film's dielectric constants from perturbation theory in r²SCAN, at Γ in one to three of its cells.", "known_error": "In our tests, mostly on vacancies, H and main-group guests in oxides and nitrides, a site's thermodynamic level in HSE06 moved by 0.05 eV in VASP at the same structures (root mean square), by 0.2 in a cell four times as large, and by 0.2 with 60% more starts, which moved a mean of six sites by 0.1. Most hardly moved, and a few by 1 eV or more. Those starts moved HSE06's vertical levels by 0.4 eV, and formation energies in both HSE06 and r²SCAN by 0.2, apart from two sites in Si₃N₄. Where we compared them, HSE06's gaps of such cells lay from about 1.5 eV under measured ones (SiO₂ and AlN) to about 1 over (Nb₂O₅), so whether a level near an edge is in a real film's gap isn't settled.", "check_against_measurements": "In HSE06, eleven vertical levels in amorphous oxides were 0.9 eV from measured absorption, photoemission and detrapping energies (root mean square), which misses our bar of 0.6, though an absorption also has the attraction that these leave out. The error in a change was 1.2 eV, against 2.1 for predicting none. HSE06's thermodynamic levels in two silicate glasses failed against redox potentials in melts: under 80% of pairs were in order, and changes were worse than predicting none. A melt compensates each charge and these cells don't, and the errors follow the defect's charge, by about 1 eV for each unit.", "warnings": ["Some of these results are doubtful; see the notes after them."], "definitions": "A level is the Fermi level at which two relaxed charges are equal in energy, whatever barrier lies between them. A vertical level keeps the atoms of its first charge, and has no attraction between electron and hole. Each method's edges are its own highest filled and lowest empty levels of the same cell with nothing added. They can be tail states, and they and the film's own traps can lie on the miscoordinated atoms that a fast quench leaves. U is the level at which a charge gains an electron less that at which it loses one. It is given only at sites where every carrier is on or beside the defect, and the spin on the Zn changes in both steps with no bond between anions made or broken, so its mean needn't be the difference of the mean levels. A carrier counts as spread if under about half of it lies in a sphere of 15 atoms' volume. So small a cell can't hold a shallow, hydrogen-like state. A state with no unpaired electron is spin-restricted. Each method has its own state of each charge, which is the lowest that it found, except that one with a spread carrier has to be 0.7 eV lower to count, and one with a carrier trapped elsewhere 0.5 eV. Charges that weren't tried can be lower, as the film itself can trap further carriers. A bond is any contact within 0.45 Å of the covalent radii's sum that no third atom bridges at over 80°. Formation energies have the Fermi level at the method's own valence edge, and exchange atoms with hcp Zn. They leave out what the glass itself gained, where undoing the defect shows a gain. If the Zn held all the change, its formal valence would be the charge. An atom's spin or share is that in its Voronoi cell.", "charges_tried": ["+2", "+1", "0"], "site": "1 of 6", "place_angstrom": [3.64, 7.04, 5.64], "the_host_cells_atoms_by_number_of_bonds_in_r2scan": {"O": {"2": 72}, "Si": {"4": 36}}, "structure_before_relaxing_made_from_the_r2scan_host": {"lattice_angstrom": [[11.376, -0.183, 0.083], [-0.183, 11.779, 0.377], [0.083, 0.377, 11.96]], "positions_angstrom": {"O1": [1.97, 9.82, 11.91], "O2": [2.3, 9.64, 4.19], "O3": [10.48, 2.21, 10.49], "O4": [1.3, 4.61, 3.98], "O5": [5.87, 3.27, 6.01], "O6": [4.55, 8.43, 3.78], "O7": [4.61, 11.02, 4.01], "O8": [11.03, 9.3, 10.87], "O9": [1.16, 7.24, 3.78], "O10": [1.61, 10.75, 9.49], "O11": [3.93, 6.27, 11.7], "O12": [4.97, 10.13, 6.44], "O13": [10.45, 5.49, 7.13], "O14": [9.49, 6.19, 12.12], "O15": [6.29, 6.56, 4.25], "O16": [8.74, 8.62, 4.32], "O17": [3.85, 6.69, 9.14], "O18": [0.23, 9.35, 2.57], "O19": [5.28, 1.68, 1.22], "O20": [6.49, 10.69, 10.13], "O21": [9.2, 9.83, 6.56], "O22": [8.81, 4.47, 2.39], "O23": [4.32, 10.02, 8.95], "O24": [0.41, 2.1, 4.07], "O25": [6.4, 5.69, 6.76], "O26": [2.71, 11.08, 7.15], "O27": [5.01, 6.68, 1.91], "O28": [6.47, 3.86, 8.61], "O29": [10.86, 10.85, 0.69], "O30": [0.01, 9.15, 5.22], "O31": [6.12, 5.9, 10.27], "O32": [1.33, 6.48, 8.06], "O33": [1.57, 1.25, 7.79], "O34": [4.58, 4.18, 1.63], "O35": [8.68, 10.7, 11.4], "O36": [2.53, 0.57, 12.23], "O37": [7.26, 2.81, 3.79], "O38": [0.4, 1.68, 1.44], "O39": [8.39, 0.94, 9.36], "O40": [8.34, 3.88, 6.79], "O41": [9.13, 7.06, 2.36], "O42": [0.98, 3.34, 6.29], "O43": [11.14, 4.56, 11.08], "O44": [3.51, 9.99, 1.9], "O45": [5.22, 8.38, 10.73], "O46": [10.27, 3.97, 5.01], "O47": [10.62, 11.44, 3.35], "O48": [2.98, 8.46, 7.41], "O49": [6.85, 8.41, 2.46], "O50": [8.49, 4.7, 10.19], "O51": [8.59, 6.02, 5.35], "O52": [1.84, 8.19, 9.87], "O53": [10.85, 8.11, 7.69], "O54": [10.34, 6.46, 9.56], "O55": [6.0, 0.86, 5.24], "O56": [10.48, 1.89, 7.87], "O57": [2.49, 5.82, 1.98], "O58": [6.36, 3.37, 11.1], "O59": [7.77, 2.43, 1.17], "O60": [2.82, 2.29, 1.79], "O61": [9.56, 1.97, 2.91], "O62": [0.11, 10.85, 7.28], "O63": [9.08, 9.69, 2.03], "O64": [10.58, 11.65, 9.97], "O65": [0.95, 3.55, 8.92], "O66": [7.04, 0.82, 11.59], "O67": [11.23, 5.51, 2.11], "O68": [4.67, 2.54, 3.69], "O69": [4.29, 10.86, 11.42], "O70": [7.08, 10.49, 5.05], "O71": [1.66, 2.88, 11.32], "O72": [7.17, 8.11, 6.27], "Si73": [8.43, 8.43, 2.76], "Si74": [10.99, 1.27, 2.9], "Si75": [2.52, 7.44, 8.6], "Si76": [9.83, 5.47, 10.72], "Si77": [10.29, 10.69, 11.25], "Si78": [1.83, 1.63, 0.7], "Si79": [5.08, 9.95, 10.34], "Si80": [6.75, 4.14, 7.05], "Si81": [5.96, 2.37, 4.67], "Si82": [9.43, 4.84, 6.08], "Si83": [3.73, 9.78, 3.46], "Si84": [5.6, 11.08, 5.29], "Si85": [8.33, 2.94, 2.59], "Si86": [7.11, 6.62, 5.65], "Si87": [11.09, 6.58, 8.14], "Si88": [2.96, 10.51, 0.49], "Si89": [1.41, 11.43, 8.04], "Si90": [4.35, 2.66, 2.11], "Si91": [10.75, 9.39, 6.72], "Si92": [0.4, 3.38, 10.44], "Si93": [3.75, 9.9, 7.46], "Si94": [4.8, 6.82, 10.46], "Si95": [0.4, 3.55, 4.8], "Si96": [1.25, 9.54, 10.5], "Si97": [0.92, 8.83, 3.95], "Si98": [9.98, 1.26, 9.28], "Si99": [6.57, 1.88, 0.26], "Si100": [9.66, 5.68, 1.75], "Si101": [1.19, 5.85, 2.94], "Si102": [0.66, 2.57, 7.66], "Si103": [8.03, 9.31, 5.59], "Si104": [5.67, 7.51, 3.1], "Si105": [7.53, 11.69, 10.82], "Si106": [10.56, 10.31, 2.19], "Si107": [3.94, 5.63, 1.33], "Si108": [6.88, 4.48, 10.05], "Zn109": [3.64, 7.04, 5.64]}}, "gap_in_hse06_ev": 7.56, "gap_in_r2scan_ev": 6.42, "levels": [{"charges": "+2/+1", "above_valence_edge_in_hse06_ev": 2.67, "below_conduction_edge_in_hse06_ev": 4.89, "above_valence_edge_in_r2scan_ev": 1.8}, {"charges": "+1/0", "above_valence_edge_in_hse06_ev": 3.34, "below_conduction_edge_in_hse06_ev": 4.22, "above_valence_edge_in_r2scan_ev": 2.52}], "vertical_levels": [{"from_charge": "+2", "to_charge": "+1", "above_valence_edge_in_hse06_ev": 4.69, "below_conduction_edge_in_hse06_ev": 2.87}, {"from_charge": "+1", "to_charge": "+2", "above_valence_edge_in_hse06_ev": 0.66, "below_conduction_edge_in_hse06_ev": 6.9}, {"from_charge": "+1", "to_charge": "0", "above_valence_edge_in_hse06_ev": 5.4, "below_conduction_edge_in_hse06_ev": 2.16}, {"from_charge": "0", "to_charge": "+1", "above_valence_edge_in_hse06_ev": 2.07, "below_conduction_edge_in_hse06_ev": 5.49}], "u_by_charge_in_hse06_ev": {"+1": 0.66}, "states_in_hse06": [{"charge": "+2", "unpaired_electrons": 0, "lowest_of_the_charges_tried_at_fermi_levels": "below 2.67 eV", "formation_energy_in_r2scan_ev": -2.81, "correction_included_in_hse06_ev": 1.97, "bonds_of_the_added_Zn": "O at 1.95, O at 2.02, O at 2.07, O at 2.25 Å", "unpaired_electrons_tried_in_either_method": [0], "starts": {"HSE06": 1, "r²SCAN": 8}, "largest_force_ev_per_angstrom": 0.01, "relaxed_positions_of_atoms_that_moved_over_0.15_angstrom": {"O6": [4.32, 8.32, 3.9], "O7": [4.7, 10.94, 3.92], "O9": [1.39, 7.34, 4.01], "O14": [9.67, 6.27, 12.13], "O15": [6.11, 6.52, 4.38], "O22": [8.95, 4.42, 2.33], "O23": [4.29, 9.86, 8.92], "O32": [1.39, 6.5, 7.9], "O41": [8.78, 7.02, 2.29], "O48": [3.12, 8.35, 7.17], "O49": [6.68, 8.52, 2.71], "O52": [1.83, 8.29, 9.66], "O67": [11.16, 5.89, 2.35], "Zn109": [2.94, 7.83, 5.3]}}, {"charge": "+1", "unpaired_electrons": 1, "carriers": "on or beside the defect", "lowest_of_the_charges_tried_at_fermi_levels": "above 2.67 eV and below 3.34 eV", "formation_energy_in_r2scan_ev": -1.01, "correction_included_in_hse06_ev": 0.57, "bonds_of_the_added_Zn": "O at 2.15, O at 2.29 Å", "atoms_with_most_spin": [{"atom": "Zn109", "spin": 0.76}], "unpaired_electrons_tried_in_either_method": [1], "starts": {"HSE06": 1, "r²SCAN": 16}, "largest_force_ev_per_angstrom": 0.007, "relaxed_positions_of_atoms_that_moved_over_0.15_angstrom": {"Zn109": [2.5, 4.67, 7.6]}}, {"charge": "0", "unpaired_electrons": 0, "carriers": "on or beside the defect", "lowest_of_the_charges_tried_at_fermi_levels": "above 3.34 eV", "formation_energy_in_r2scan_ev": 1.51, "bonds_of_the_added_Zn": "none", "unpaired_electrons_tried_in_either_method": [0, 2], "starts": {"HSE06": 1, "r²SCAN": 25}, "largest_force_ev_per_angstrom": 0.03, "relaxed_positions_of_atoms_that_moved_over_0.15_angstrom": {"Zn109": [3.47, 5.53, 5.82]}}], "notes_on_the_results": {"warnings": ["HSE06 often shares a hole between two O in silica, as at five of our six sites of Al there, where spin resonance finds it on one."]}}